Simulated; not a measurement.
{"formula": "HgSO4", "space_group": "Pmn2_1", "property": "refractive index and optical absorption", "method": {"name": "r²SCAN by independent particles, moved to HSE06's gap, without excitons, local fields, phonons or spin–orbit coupling", "program": "dft", "known_error": "In our tests on 54 crystals with direct gaps over 1.2 eV, it missed the refractive index measured below the gap by 3% on average, while Abbe numbers were about a quarter too high, and absorption near the edge was often only half the measured."}, "notes": ["If p, d or f levels of Hg form a band edge, spin–orbit coupling mixes them, which can brighten a weak or forbidden transition, though not one that parity forbids, and can shrink the spread between polarisations.", "The onsets share the error of HSE06's gap. In our tests on 150 semiconductors to which it gave 1 to 4 eV, HSE06 missed the measured gap by 0.3 eV on average, and was up to about 1 eV too narrow in ionic ones.", "The remaining notes are on the crystal's structure and ground state.", "The gap in r²SCAN is typically 20 to 30% too narrow, by our tests."], "structure": {"cell": {"a": 6.627, "b": 4.797, "c": 4.849}, "sites": [["Hg", "2a", 0, 0.1758, 0], ["S", "2a", 0, 0.6768, 0.4889], ["O", "2a", 0, 0.3734, 0.4345], ["O", "2a", 0, 0.7145, 0.7909], ["O", "4b", 0.1775, 0.8139, 0.3566]], "relaxed_in": "r²SCAN", "starting_structure": "a measured one from the Crystallography Open Database"}, "values": {"refractive_index_at_long_wavelengths": 1.84, "electronic_permittivity": 3.39, "refractive_index_at_589_nm": 1.88, "refractive_index_at_589_nm_by_polarisation": {"along a": 1.93, "along b": 1.84, "along c": 1.86}, "birefringence_at_long_wavelengths": 0.076, "birefringence_at_589_nm": 0.089, "abbe_number": 33, "onset_of_direct_absorption_at_1_per_μm_eV": 4.5, "onset_above_band_gap_eV": 1.31, "onset_of_direct_absorption_at_10_per_μm_eV": 5.11, "direct_absorption_at_589_nm_per_μm": 0, "efficiency_of_an_ideal_solar_cell_0.5_μm_thick_by_direct_absorption_percent": 0.0}, "measured": ["Measured: refractive index 1.81 (at 589 nm, middle principal value)."], "ground_state": {"method": "r²SCAN", "program": "dft", "energy_above_hull_meV_per_atom": 0, "magnetic_order": "none"}, "notes_on_the_results": {"notes": ["Every transition is moved up by 1.28 eV, which makes the least direct gap 3.71 eV, as in HSE06. The band gap in HSE06 is 3.19 eV, and without phonons nothing is absorbed between the two.", "The transition across r²SCAN's least direct gap, at Γ, is forbidden or nearly so: its Kane energy 2|p|²/m is under 0.01 eV. The first transition at that point whose mean Kane energy is 1 eV or more lies 1.44 eV higher.", "Direct absorption that is under 1 per μm, but can still matter in a thick piece, begins at the least direct gap of 3.71 eV.", "Some polarisation reaches 1 per μm at 4.35 eV, and at 4.61 eV all of them do, a spread of 0.25 eV. By axis, it is first reached at 4.57 eV along a, 4.35 eV along b and 4.61 eV along c.", "Up to 11 eV, the mean ε₂, smoothed, has peaks of 4.2 at 5.5 eV and 1.9 at 7.2 eV.", "Sunlight (AM1.5G) offers 1.1 mA/cm² above the band gap of 3.19 eV, of which a film 500 nm thick on a mirror, with no reflection at its front, absorbs 0.0 by direct transitions. With only the radiative loss of a perfect absorber with that gap, a film's efficiency would be 0.0%. With so indirect a gap a real film also absorbs with a phonon's help, as silicon does, and could be far more efficient.", "Spin–orbit coupling, which is left out, narrows the band gap by 0.06 eV, but hardly changes the least direct one."]}, "run_times": {"this_property": ["HSE06 single point with band energies (12 atoms, 64 k-points, bands at 2 k-points): 16 s on 16 vCPUs (AMD EPYC).", "r²SCAN single point with independent-particle optics, 2 runs (12 atoms, 96 k-points): 10 s (1 k-point for the optics, 18 empty bands) and 2.4 min (35 empty bands) on 4 vCPUs (AMD EPYC).", "Together these used 14 vCPU-minutes."]}}